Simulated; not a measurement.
{"formula": "Zr2Rh", "space_group": "I4/mcm", "property": "relaxed structure and formation energy", "method": {"name": "r²SCAN", "program": "dft", "known_error": "On alloys and other crystals with few anions or none in our tests, it missed measured formation enthalpies by 0.05 eV per atom and volumes by 1.5% on average."}, "notes": ["A learned potential took the relaxation's first steps, and DFT finished it. No distortion of lower symmetry was looked for, except any that an order of spins or orbitals brings, so the crystal may be unstable against one.", "The hull is built from a list of measured and predicted phases of these elements, in the same method. Most of those were relaxed by a learned potential and then loosely by DFT, which in a few left the potential's cell as it was.", "In our tests the cohesive energies of 22 transition metals missed by 0.4 eV per atom on average, and a compound carries its elements' errors in proportion.", "The states at the Fermi level are averaged over about 0.1 eV.", "The formation energy is relative to ω-Zr (lower in r²SCAN than its usual form) and fcc Rh.", "A real form can lie above another if it is made at high pressure or temperature. DFT can also misrank two forms, as r²SCAN puts rutile above anatase, and hcp Co above bcc."], "values": {"formation_energy_eV_per_atom": -0.585, "energy_above_hull_meV_per_atom": 7, "cohesive_energy_eV_per_atom": 6.19, "band_gap_eV": 0.0, "states_at_fermi_level_per_eV_per_atom": 1.35, "unenhanced_sommerfeld_coefficient_mJ_per_K2_per_mol_of_atoms": 3.18, "density_g_per_cm3": 7.95, "volume_Å3_per_atom": 19.88, "magnetic_order": "none", "dimensions_of_bonding": 3, "is_polar": false, "nearest_neighbours_Å": {"Zr–Rh": 2.8}, "neighbours": {"Zr": "4 Rh at 2.80 Å and 11 Zr at 3.07 to 3.57 Å", "Rh": "8 Zr at 2.80 Å and 2 Rh at 2.83 Å"}, "lowest_mixture_of_other_formulas": [{"formula": "Zr7Rh3", "space_group": "P6_3mc", "share_of_atoms": 0.833, "formation_energy_eV_per_atom": -0.532, "structure_is_from": "Alexandria"}, {"formula": "ZrRh", "space_group": "Pnma", "share_of_atoms": 0.167, "formation_energy_eV_per_atom": -0.871, "structure_is_from": "the Materials Project"}], "energy_above_that_mixture_meV_per_atom": 4}, "measured": ["Measured at an unlisted temperature: a = 6.496 Å and c = 5.605 Å (Havinga et al., Journal of the Less-Common Metals 27, 169, 1972; COD 1524522). The relaxed volume is 0.8% larger. Only the cell is compared, since that entry's coordinates are uncertain.", "The measured superconducting critical temperature is 11.3 K, by heat capacity (Fisk et al., Solid State Communications, 1974).", "Measured: band gap 0 eV (a metal, no gap)."], "structure": {"cell": {"a": 6.487, "c": 5.668}, "sites": [["Zr", "8h", 0.1675, 0.6675, 0], ["Rh", "4a", 0, 0, 0.25]], "relaxed_in": "r²SCAN", "before_relaxation": {"source": "a calculated one from the Materials Project", "space_group": "I4/mcm", "cell": {"a": 6.487, "c": 5.68}, "sites": [["Zr", "8h", 0.168, 0.668, 0], ["Rh", "4a", 0, 0, 0.25]]}}, "notes_on_the_results": {"notes": ["The crystal lies 7 meV per atom above another structure of this formula, one built by analogy with a form of Ti₂Rh, in space group I4/mmm. That structure has a formation energy of −0.591 eV per atom and 19.3 Å³ per atom, and is listed with 3 atoms in its primitive cell. On its own mesh of k-points, that structure's gap is zero in r²SCAN.", "The relaxed crystal is itself among the listed phases, one from the Materials Project, and the Materials Project or the COD lists a sample in its space group.", "No lower state came from starting with parallel or opposed spins."]}, "run_times": {"relaxation_and_ground_state": ["The learned potential PET-MAD, first guess at the structure, which DFT may not use (6 atoms): 7 s on 4 vCPUs (AMD EPYC).", "r²SCAN single point, 16 runs: from 4 s (6 atoms, 256 k-points, light settings) to 1.8 min (6 atoms, 256 k-points, spin-polarised, light settings) on 4 vCPUs, summing to 9.8 min.", "r²SCAN relaxation (6 atoms, 7×7×7 k-mesh, 6 steps): 31 s on 4 vCPUs (Intel Xeon 6975P-C).", "r²SCAN single point with band energies (6 atoms, 360 k-points, bands at 163 k-points): 20 s on 4 vCPUs (Intel Xeon 6975P-C).", "Together these used 43 vCPU-minutes."]}}